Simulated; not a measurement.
{"formula": "Na2O2", "space_group": "P-62m", "property": "relaxed structure and ground state", "method": {"name": "vdW-DF-cx", "program": "VASP 6.6.1", "in_general": "The crystal is relaxed with density functional theory in VASP, a plane-wave PAW code, using vdW-DF-cx, a nonlocal van der Waals functional, with spin. DFT starts from a learned potential's guess (PET-MAD or PET-OMat) where that lies near the starting structure, and from the starting structure too where the guess goes far. A few collinear magnetic orders are tried wherever a moment survives, and the relaxation keeps the starting symmetry unless such an order lowers it. All this is at 0 K, for perfectly ordered crystals, without zero-point energy, spin–orbit coupling or a Hubbard U. VASP gives the energies, forces and stresses, and our own optimiser moves the atoms and the cell, with the stress corrected for the finite cutoff."}, "notes": ["Its formula, as written here, counts as 2 formula units."], "structure": {"cell": {"a": 6.245, "c": 4.49}, "sites": [["Na", "3f", 0.2997, 0, 0], ["Na", "3g", 0.6338, 0, 0.5], ["O", "2e", 0, 0, 0.3297], ["O", "4h", "1/3", "2/3", 0.1722]], "relaxed_in": "vdW-DF-cx", "starting_structure": "a measured one from the Crystallography Open Database", "before_relaxation": {"space_group": "P-62m", "cell": {"a": 6.22, "c": 4.47}, "sites": [["Na", "3f", 0.276, 0, 0], ["Na", "3g", 0.634, 0, 0.5], ["O", "2e", 0, 0, 0.333], ["O", "4h", "1/3", "2/3", 0.167]]}}, "values": {"volume_Å3_per_atom": 12.64, "density_g_per_cm3": 2.56, "formation_energy_eV_per_atom": -1.138, "band_gap_eV": 1.92, "least_direct_gap_eV": 2.34, "magnetic_order": "none"}, "measured": ["Measured at an unlisted temperature: a = 6.220 Å and c = 4.470 Å (Tallman et al., Journal of the American Chemical Society 79, 2979, 1957; COD 4124685). The relaxed volume is 1.3% larger. In the measured cell, the relaxed fractional coordinates put every atom within 0.15 Å of its measured place. One O atom's nearest O in the measured crystal lies at 1.49 Å, and in the relaxed one those two lie 1.55 Å apart. Either the calculation or the measurement may be at fault, since published coordinates are often much less sure than the cell."], "notes_on_the_results": {"notes": ["Relaxed Na₂O₂ (its formula unit is taken as NaO): space group P-62m, 12 atoms in the primitive cell, 12.64 Å³ per atom, 2.56 g/cm³", "Neighbours: Na1 has 6 O (4 at 2.33 and 2 at 2.39 Å). Na2 has 6 O (2 at 2.41 and 4 at 2.47 Å). O1 has 1 O at 1.53 Å and 6 Na (3 at 2.39 and 3 at 2.41 Å). O2 has 1 O at 1.55 Å and 6 Na (3 at 2.33 and 3 at 2.47 Å). The shortest Na–Na distance is 3.06 Å.", "DFT ends in this structure both from the starting structure and from a learned potential's guess.", "Formation energy: −1.138 eV per atom, from bcc Na (space group Im-3m) and O₂ molecules.", "Magnetism: no moments survive from a start with parallel spins.", "Band gap (vdW-DF-cx): 1.92 eV, indirect, from Γ to A. The least direct gap is 2.34 eV, at A."]}, "run_times": {"this_calculation": ["VASP, vdW-DF-cx single point, 3 runs (12 atoms): from 37 s (36 k-points, spin-polarised, light settings) to 42 s (175 k-points) on 16 vCPUs (AMD EPYC), summing to 2.0 min.", "The learned potential PET-OMat, finite-difference Hessian to precondition DFT's relaxation, 2 runs (12 atoms): 8 to 14 s each on 4 vCPUs (Intel Xeon).", "VASP, vdW-DF-cx relaxation, 2 runs (12 atoms, 36 k-points): 64 s (4 steps) and 69 s (3 steps) on 16 vCPUs (AMD EPYC).", "VASP, vdW-DF-cx single point with band energies (12 atoms, 80 k-points, bands at 89 k-points): 76 s on 16 vCPUs (AMD EPYC).", "Together these used 89 vCPU-minutes."]}}